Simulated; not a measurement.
{"formula": "InPTe4", "space_group": "P-42c", "property": "spin–orbit splittings at the band edges", "method": {"name": "r²SCAN with spin–orbit coupling", "program": "dft", "known_error": "In our tests on 11 semiconductors with no atom heavier than tellurium, r²SCAN's split-off energies were typically 5% under the measured ones (in Carrier and Wei, arXiv:cond-mat/0403409), while its gaps are usually too narrow, and its spin splittings have had only one test against measurement (Sakano et al., arXiv:1205.3005)."}, "notes": ["The bands, and so the gap, were made self-consistent with spin–orbit coupling, with no atom moved.", "Coordinates of k are in the reciprocal axes of the conventional cell.", "The remaining notes are on the crystal's structure and ground state.", "Without spin–orbit coupling, a narrow gap in r²SCAN+rVV10 of a compound of Sb, Te, Hg or Tl can be too wide as well as too narrow."], "caution": "Some of these results are doubtful; see the notes after them.", "values": {"r²SCAN_gap_without_the_coupling_eV": 0.63, "r²SCAN_gap_with_the_coupling_eV": 0.59, "valence_top_at": "near k = (0.17, 0, 0)", "conduction_bottom_at": "Γ", "valence_spin_splitting_meV": 110, "valence_spin_splitting_coefficient_α_eV_Å": 0.49, "conduction_spin_splitting_meV": 0, "conduction_spin_splitting_coefficient_α_eV_Å": 0.09}, "structure": {"cell": {"a": 6.97, "c": 9.162}, "sites": [["In", "2a", 0, 0, 0.25], ["P", "2b", 0.5, 0, 0.25], ["Te", "8n", 0.1906, 0.2786, 0.5885]], "relaxed_in": "r²SCAN+rVV10", "starting_structure": "a guess, made by putting other elements into a structure that a learned potential had relaxed, and scaling its cell"}, "ground_state": {"method": "r²SCAN+rVV10", "program": "dft", "energy_above_hull_meV_per_atom": 132, "magnetic_order": "none"}, "notes_on_the_results": {"notes": ["r²SCAN's gap with the coupling, 0.59 eV, is well under HSE06's with spin–orbit coupling, 0.98, which can make the spin splittings many times too large.", "Without the coupling, neither edge is a threefold level that lies clear of the other bands, so no split-off energy is given.", "Spins at the valence edge: the band's two branches lie 109 meV apart. The edge lies 0.150 Å⁻¹ from Γ, where time reversal makes them meet, and 40 meV higher than the band there. Near Γ they part by 2αk, with a linear coefficient α of 0.49 eV Å across [0 0 1] and next to nothing along it. The spins turn the opposite way to k as k goes round the point, in Dresselhaus's pattern. Their component along any one axis makes up at most 50% of their squared length, with each direction of k weighted by its splitting squared. Rashba's pattern makes up 0% of the spins' squared length, with the same weights.", "Spins at the conduction edge: the band's two branches lie within 1 meV of each other. Near Γ they part by 2αk, with a linear coefficient α of 0.09 eV Å across [0 0 1] and next to nothing along it. The spins turn the opposite way to k as k goes round the point, in Dresselhaus's pattern. Their component along any one axis makes up at most 50% of their squared length, with each direction of k weighted by its splitting squared. Rashba's pattern makes up 0% of the spins' squared length, with the same weights.", "The remaining notes are on the crystal's structure and ground state.", "Another structure of this formula, one built by analogy with a form of InPS₄, in space group I-4, lies 15 meV per atom below the crystal."]}, "run_times": {"this_property": ["r²SCAN single point, 2 runs (12 atoms): 17 s (36 k-points) and 26 s (96 k-points) on 4 vCPUs (AMD EPYC).", "r²SCAN single point with band energies (12 atoms, 64 k-points, bands at 39 k-points): 15 s on 16 vCPUs (AMD EPYC).", "r²SCAN single point with band energies (12 atoms, 64 k-points, bands at 11 k-points): 30 s on 4 vCPUs (AMD EPYC).", "r²SCAN+SOC single point with band energies (12 atoms, 36 k-points, with a search for the band edges over many further k-points): 80 s on 16 vCPUs (AMD EPYC).", "Together these used 30 vCPU-minutes."]}}